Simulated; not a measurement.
{"subject": "A step of wet etching: the Si–H bond of Si(GeH₃)(OH)₂–H, attacked in water by water, with 3 further water molecules", "context": "The cluster is a free molecule that stands for one site of SiGe, with no lattice to hold it. The etchant is met in rinses and every aqueous bath. Clusters and etchants are crossed systematically, so this needn't be a workable etch, and one step's rate isn't a film's etch rate.", "cluster_smiles": "O[Si:1](O)([GeH3])[H:2]", "etchant_smiles": "[OH2:3]", "numbered_atoms": "1 is the centre, 2 leaves it, and 3 or an atom like it attacks. Protons on N, O, S and halogens are free to move, so the names are of the starting forms.", "total_charge": 0, "method": {"search": "A learned potential (OrbMol-v2), with a correction for the solvent that we fitted to DFT, searched at random for the complexes, intermediates and saddles, with protons passing directly or by way of the other molecules. It kept only paths on which the named etchant breaks the named bond, though a water may bind the centre too, and which leave the cluster's other bonds whole. So an attack by another of the molecules, on another bond or on a capping group may be faster. Most of that search ran on a quicker network that we taught to copy the potential, which then refined the lowest. All structures are closed shells, so no path by way of radicals, or of the solid's own electrons and holes, was searched.", "structures_and_vibrations": "B3LYP-D4 in PySCF, in a C-PCM continuum of water with SMD's radii (but at least 2 Å for metals), then converged the lowest candidates, followed each saddle downhill to both its ends by relaxations in short steps, and gave the vibrations, by differences of its forces. Its basis is def2-SVP on H to F, and def2-TZVP on heavier atoms without the main groups' f functions, with diffuse functions on N, chalcogens and halogens. Every structure, vibration and energy here is from DFT or beyond. ", "energies": "Final energies are single points by PySCF, in the def2-TZVPD basis with density fitting, in SMD's continuum of water at 25 °C, with SMD18's radii for Br and I and at least 2 Å for each metal. Elements past Kr have def2's scalar-relativistic core potentials, and there is no other relativity, no spin–orbit coupling and no counterpoise correction. The second continuum is C-PCM, with 1.2 times the van der Waals radii (1.32 Å for H, and at least 2.4 Å for metals) and no surface tensions. The values in a vacuum are on the same structures. There most ions with two or more negative charges don't bind their last electrons, which only the basis holds in. CCSD(T) is a composite estimate of its basis limit in a vacuum, with ωB97M-V's solvation energy added: Hartree–Fock in quadruple zeta, MP2's correlation extrapolated from triple and quadruple zeta (both by PySCF), and Psi4's DLPNO-CCSD(T) less its local MP2 in triple zeta, with its normal cut-offs, but for a tight one on pairs and looser ones on triples. The bases are jun-cc-pV(n+d)Z for H, B to F and Al to Cl, cc-pwCVnZ for the d block, and aug-cc-pwCVnZ less its highest diffuse shell for the heavier p block, with core potentials from Cu on. The d block's outer cores and the heavier p block's d shells are correlated, and other cores are frozen. On 14 small reactions of ours, the local approximation was 0.014 eV (0.6% of their mean size) from canonical CCSD(T) on average, and at most 0.04 eV (3%), and bound every complex a little too weakly.", "charges_and_bond_orders": "Charges, Wiberg's bond orders (both in intrinsic atomic orbitals) and frontier levels are ωB97M-V's in SMD. Atoms are numbered by their lines in that point's own structure, and angles are in degrees.", "free_energies": "A free energy adds to each method's energy the zero-point and thermal terms of a rigid rotor and harmonic oscillator, with Grimme's free-rotor entropy for soft modes, at 1 mol/L. Each state is the lowest arrangement that was found for it, with no symmetry number or entropy of conformers, so values are for one bond. Changes of conformer and of hydrogen bonds, the moves of protons away from an intermediate's centre or within the reactants' and products' complexes, and a metal's uptake of water are all taken to be fast.", "barriers_and_rates": "The barrier is the largest rise in free energy along the path, from the separate reactants, their complex, or any intermediate that is reached before that rise's top. B3LYP-D4, with estimated thermal terms, judges which minima off the path are so reached. But where such a minimum seemed deep enough to raise the barrier, and its way in lay within about 30 kJ/mol of that top, ωB97M-V at 25 °C settles it for all methods. Every method's barrier is along the path that is lowest by ωB97M-V, which needn't be its own lowest. Rates are Eyring's, with no tunnelling or recrossing. The continuum is that of pure water at 25 °C at every temperature, which is a rough stand-in for a hot or concentrated bath, and its own entropy is counted in the energy. Bringing molecules together costs a gas's entropy here, so a barrier from the separate reactants probably grows too fast with temperature, by roughly 15 kJ/mol in 100 K, and these rates give no reliable activation energy."}, "known_errors": "These calculations missed their check against measurements, in every method. On 31 measured rates of molecules in water, ωB97M-V's barriers are 13 kJ/mol (17%) off on average, which is over a hundredfold in rate. It orders 49 of 53 clearly different pairs of molecules' rates rightly, but its differences are about as far off as the measured ones are large. Against 19 etch rates of Si, Ge and their compounds, each taken as one site's barrier, it's 27 kJ/mol (30%) off, and orders only 16 of 21 clear pairs rightly, so it doesn't predict selectivities. Its 22 activation energies are 30 kJ/mol (51%) too low on average. No molecule tested an oxidation, fluoride's attack on Si, or any bond of Si or Ge but Si–O, and nothing tested HfO₂, ZrO₂, a low-k film or any III–V compound but AlN. For Si–Si and Si–H bonds, ωB97M-V's barriers are 4 kJ/mol (5%) off on average against five etch rates of silicon, in baths with no oxidant. In our own tests, three new searches in place of the one, with an earlier and less thorough way of following them up, moved 102 barriers by 4 kJ/mol (6%) on average, 13 of them by over 10, and by at most 26. Converging and vibrating the structures again in a triple-zeta basis on every atom moved 21 smaller cases' barriers by 1.2 kJ/mol (1.4%) on average, and by at most 4. The forces leave out the grid's response. Adding it, on a finer grid, moved 34 structures' free energies by 0.3 kJ/mol on average (0.4% of a typical barrier), and by at most 3.", "separate_reactants": {"about": "The zero of every level is the cluster alone at 1 mol/L, and the etchant together with its waters at 13.8 mol/L, which is pure water's 55.3 shared among such clusters, each in the continuum.", "cluster": {"centre": "Si2", "centre's_charge": 1.28, "centre's_neighbours": [{"atoms": "Si2–H6", "group": "H, which leaves", "length_ang": 1.477, "bond_order": 0.89, "charge": -0.18}, {"atoms": "Si2–O1", "group": "OH", "length_ang": 1.658, "bond_order": 0.75, "charge": -0.91, "hydrogen_bonds_accepted": 0, "angle_from_the_leaving_atom": 104}, {"atoms": "Si2–O3", "group": "OH", "length_ang": 1.658, "bond_order": 0.75, "charge": -0.91, "hydrogen_bonds_accepted": 0, "angle_from_the_leaving_atom": 104}, {"atoms": "Si2–Ge4", "group": "GeH₃", "length_ang": 2.392, "bond_order": 0.92, "charge": 0.14, "angle_from_the_leaving_atom": 115}], "highest_filled_eV": -9.667, "lowest_empty_eV": 0.887}, "etchant_with_its_waters": {"molecules": "4 H₂O", "highest_filled_eV": -11.552}}, "mechanism": "associative: the centre takes a new group, and the bond breaks afterwards", "lowest_path_found": [{"point": "the reactants' complex", "molecules": "GeSiH₆O₂ + 4 H₂O", "free_energy_at_25_C_kJ_per_mol": {"ωB97M-V": 8.4, "PBE0-D3(BJ)": 3.9, "r²SCAN-D4": 2.5, "LC-ωPBE-D3(BJ)": 9.4, "ωB97M-V in C-PCM": 10.4}, "energy_without_thermal_terms_by_ωB97M-V_kJ_per_mol": -41.4, "centre": "Si2", "centre's_charge": 1.26, "centre's_neighbours": [{"atoms": "Si2–H5", "group": "H, which leaves", "length_ang": 1.48, "bond_order": 0.89, "charge": -0.18}, {"atoms": "Si2–O1", "group": "OH", "length_ang": 1.648, "bond_order": 0.78, "charge": -0.94, "hydrogen_bonds_accepted": 0, "angle_from_the_leaving_atom": 105}, {"atoms": "Si2–O3", "group": "OH", "length_ang": 1.659, "bond_order": 0.75, "charge": -0.91, "hydrogen_bonds_accepted": 1, "angle_from_the_leaving_atom": 106}, {"atoms": "Si2–Ge4", "group": "GeH₃", "length_ang": 2.395, "bond_order": 0.91, "charge": 0.13, "angle_from_the_leaving_atom": 114}]}, {"point": "saddle 1", "what": "Between the two ends of its descents, Si2–O9 forms, H15 moves from O9 to O6 and H20 moves from O6 to O8.", "unstable_mode_per_cm": "666i", "that_mode_mostly_changes": ["O8–H20", "O6–H20"], "free_energy_at_25_C_kJ_per_mol": {"ωB97M-V": 84.6, "PBE0-D3(BJ)": 76.3, "r²SCAN-D4": 66.1, "LC-ωPBE-D3(BJ)": 87.7, "ωB97M-V in C-PCM": 87.2}, "energy_without_thermal_terms_by_ωB97M-V_kJ_per_mol": 32.8, "note": "By ωB97M-V, with the thermal terms, it lies under a neighbouring minimum, and so is no barrier from that side.", "centre": "Si2", "centre's_charge": 1.36, "centre's_neighbours": [{"atoms": "Si2–H5", "group": "H, which leaves", "length_ang": 1.495, "bond_order": 0.82, "charge": -0.23}, {"atoms": "Si2–O1", "group": "OH", "length_ang": 1.713, "bond_order": 0.65, "charge": -0.88, "hydrogen_bonds_accepted": 1, "angle_from_the_leaving_atom": 118}, {"atoms": "Si2–O3", "group": "OH", "length_ang": 1.704, "bond_order": 0.66, "charge": -0.88, "hydrogen_bonds_accepted": 1, "angle_from_the_leaving_atom": 123}, {"atoms": "Si2–Ge4", "group": "GeH₃", "length_ang": 2.535, "bond_order": 0.72, "charge": -0.03, "angle_from_the_leaving_atom": 90}, {"atoms": "Si2–O9", "group": "OH", "length_ang": 1.799, "bond_order": 0.51, "charge": -0.87, "hydrogen_bonds_accepted": 1, "angle_from_the_leaving_atom": 91}], "other_changing_bonds": [{"atoms": "O6–H15", "length_ang": 1.04, "bond_order": 0.63}, {"atoms": "O6–H20", "length_ang": 1.199, "bond_order": 0.43}, {"atoms": "O8–H20", "length_ang": 1.226, "bond_order": 0.41}, {"atoms": "O9–H15", "length_ang": 1.507, "bond_order": 0.21}]}, {"point": "intermediate 1", "what": "an adduct", "molecules": "GeSiH₇O₃⁻ + H₃O⁺ + 2 H₂O", "free_energy_at_25_C_kJ_per_mol": {"ωB97M-V": 89.1, "PBE0-D3(BJ)": 82.8, "r²SCAN-D4": 74.2, "LC-ωPBE-D3(BJ)": 94.4, "ωB97M-V in C-PCM": 92.5}, "energy_without_thermal_terms_by_ωB97M-V_kJ_per_mol": 28.3, "centre": "Si2", "centre's_charge": 1.37, "centre's_neighbours": [{"atoms": "Si2–H5", "group": "H, which leaves", "length_ang": 1.496, "bond_order": 0.82, "charge": -0.23}, {"atoms": "Si2–O1", "group": "OH", "length_ang": 1.724, "bond_order": 0.63, "charge": -0.86, "hydrogen_bonds_accepted": 1, "angle_from_the_leaving_atom": 118}, {"atoms": "Si2–O3", "group": "OH", "length_ang": 1.705, "bond_order": 0.66, "charge": -0.88, "hydrogen_bonds_accepted": 1, "angle_from_the_leaving_atom": 124}, {"atoms": "Si2–Ge4", "group": "GeH₃", "length_ang": 2.547, "bond_order": 0.71, "charge": -0.04, "angle_from_the_leaving_atom": 89}, {"atoms": "Si2–O9", "group": "OH", "length_ang": 1.776, "bond_order": 0.54, "charge": -0.9, "hydrogen_bonds_accepted": 1, "angle_from_the_leaving_atom": 92}]}, {"point": "saddle 2", "what": "Between the two ends of its descents, Si2–H5 breaks and H21 moves from O9 to H5.", "unstable_mode_per_cm": "998i", "that_mode_mostly_changes": ["O9–H21", "H5–H21"], "free_energy_at_25_C_kJ_per_mol": {"ωB97M-V": 100.7, "PBE0-D3(BJ)": 87.9, "r²SCAN-D4": 73.8, "LC-ωPBE-D3(BJ)": 101.3, "ωB97M-V in C-PCM": 102.1}, "energy_without_thermal_terms_by_ωB97M-V_kJ_per_mol": 55.7, "centre": "Si2", "centre's_charge": 1.44, "centre's_neighbours": [{"atoms": "Si2–H5", "group": "H, which leaves", "length_ang": 1.711, "bond_order": 0.39, "charge": -0.28}, {"atoms": "Si2–O1", "group": "OH", "length_ang": 1.727, "bond_order": 0.62, "charge": -0.95, "hydrogen_bonds_accepted": 0, "angle_from_the_leaving_atom": 177}, {"atoms": "Si2–O3", "group": "OH", "length_ang": 1.695, "bond_order": 0.67, "charge": -0.88, "hydrogen_bonds_accepted": 1, "angle_from_the_leaving_atom": 85}, {"atoms": "Si2–Ge4", "group": "GeH₃", "length_ang": 2.401, "bond_order": 0.86, "charge": 0.12, "angle_from_the_leaving_atom": 81}, {"atoms": "Si2–O7", "group": "OH", "length_ang": 1.69, "bond_order": 0.68, "charge": -0.88, "hydrogen_bonds_accepted": 1, "angle_from_the_leaving_atom": 85}], "other_changing_bonds": [{"atoms": "H5–H21", "length_ang": 1.019, "bond_order": 0.36}, {"atoms": "O9–H21", "length_ang": 1.213, "bond_order": 0.44}]}, {"point": "the products' complex", "molecules": "GeSiH₆O₃ + H₂ + 3 H₂O", "free_energy_at_25_C_kJ_per_mol": {"ωB97M-V": -69.5, "PBE0-D3(BJ)": -63.4, "r²SCAN-D4": -74.7, "LC-ωPBE-D3(BJ)": -64.7, "ωB97M-V in C-PCM": -73.7}, "energy_without_thermal_terms_by_ωB97M-V_kJ_per_mol": -98.5, "centre": "Si2", "centre's_charge": 1.55, "centre's_neighbours": [{"atoms": "Si2–H5", "group": "H₂, which leaves", "length_ang": 4.044, "bond_order": 0, "charge": 0.01}, {"atoms": "Si2–O1", "group": "OH", "length_ang": 1.64, "bond_order": 0.78, "charge": -0.93, "hydrogen_bonds_accepted": 0}, {"atoms": "Si2–O3", "group": "OH", "length_ang": 1.64, "bond_order": 0.79, "charge": -0.94, "hydrogen_bonds_accepted": 0}, {"atoms": "Si2–Ge4", "group": "GeH₃", "length_ang": 2.377, "bond_order": 0.91, "charge": 0.16}, {"atoms": "Si2–O9", "group": "OH", "length_ang": 1.67, "bond_order": 0.69, "charge": -0.88, "hydrogen_bonds_accepted": 1}], "imaginary_modes_counted_as_real_per_cm": ["19i"]}], "barrier": {"at_25_C_kJ_per_mol": {"ωB97M-V": 100.7, "PBE0-D3(BJ)": 87.9, "r²SCAN-D4": 74.2, "LC-ωPBE-D3(BJ)": 101.3, "ωB97M-V in C-PCM": 102.1}, "range_over_the_methods_kJ_per_mol": 27.9, "that_range_as_percent_of_ωB97M-V's_barrier": 28, "by_ωB97M-V_it_runs": "from the separate reactants to saddle 2", "its_parts_by_ωB97M-V_kJ_per_mol": {"energy_in_a_vacuum": 38.4, "the_continuum": 17.3, "zero_point_energy": -1.4, "thermal_enthalpy": -3.6, "minus_T_times_entropy": 49.9}, "the_same_rise_by_the_structures'_B3LYP-D4_kJ_per_mol": 103.7}, "rates": [{"celsius": 25, "barrier_by_ωB97M-V_kJ_per_mol": 100.7, "log10_of_the_rate_per_second_in_pure_water": {"ωB97M-V": -4.8, "PBE0-D3(BJ)": -2.6, "r²SCAN-D4": -0.2, "LC-ωPBE-D3(BJ)": -4.9, "ωB97M-V in C-PCM": -5.1}}, {"celsius": 80, "barrier_by_ωB97M-V_kJ_per_mol": 110.3, "log10_of_the_rate_per_second_in_pure_water": {"ωB97M-V": -3.5, "PBE0-D3(BJ)": -1.6, "r²SCAN-D4": 0.4, "LC-ωPBE-D3(BJ)": -3.5, "ωB97M-V in C-PCM": -3.7}}, {"celsius": 160, "barrier_by_ωB97M-V_kJ_per_mol": 124.5, "log10_of_the_rate_per_second_in_pure_water": {"ωB97M-V": -2.1, "PBE0-D3(BJ)": -0.5, "r²SCAN-D4": 1.0, "LC-ωPBE-D3(BJ)": -2.1, "ωB97M-V in C-PCM": -2.2}}], "another_path": {"mechanism": "associative: the centre takes a new group, and the bond breaks afterwards", "points": ["the reactants' complex", {"point": "saddle 3", "what": "Between the two ends of its descents, Si2–O8 forms.", "unstable_mode_per_cm": "79i", "that_mode_mostly_changes": ["Si2–O8"], "free_energy_at_25_C_kJ_per_mol": {"ωB97M-V": 52.1, "PBE0-D3(BJ)": 54.6, "r²SCAN-D4": 50.7, "LC-ωPBE-D3(BJ)": 55.4, "ωB97M-V in C-PCM": 54.8}, "energy_without_thermal_terms_by_ωB97M-V_kJ_per_mol": 3.0, "note": "By ωB97M-V, with the thermal terms, it lies under a neighbouring minimum, and so is no barrier from that side.", "centre": "Si2", "centre's_charge": 1.26, "centre's_neighbours": [{"atoms": "Si2–H5", "group": "H, which leaves", "length_ang": 1.513, "bond_order": 0.82, "charge": -0.26}, {"atoms": "Si2–O1", "group": "OH", "length_ang": 1.676, "bond_order": 0.72, "charge": -0.91, "hydrogen_bonds_accepted": 0, "angle_from_the_leaving_atom": 98}, {"atoms": "Si2–O3", "group": "OH", "length_ang": 1.687, "bond_order": 0.69, "charge": -0.88, "hydrogen_bonds_accepted": 1, "angle_from_the_leaving_atom": 98}, {"atoms": "Si2–Ge4", "group": "GeH₃", "length_ang": 2.393, "bond_order": 0.91, "charge": 0.15, "angle_from_the_leaving_atom": 101}, {"atoms": "Si2–O8", "group": "OH₂", "length_ang": 2.212, "bond_order": 0.21, "charge": -0.75, "hydrogen_bonds_accepted": 0, "angle_from_the_leaving_atom": 175}], "other_imaginary_modes_counted_as_real_per_cm": ["10i"]}, {"point": "intermediate 2", "what": "an adduct", "molecules": "GeSiH₈O₃ + 3 H₂O", "free_energy_at_25_C_kJ_per_mol": {"ωB97M-V": 52.9, "PBE0-D3(BJ)": 53.8, "r²SCAN-D4": 49.5, "LC-ωPBE-D3(BJ)": 55.4, "ωB97M-V in C-PCM": 56.2}, "energy_without_thermal_terms_by_ωB97M-V_kJ_per_mol": 1.6, "centre": "Si2", "centre's_charge": 1.27, "centre's_neighbours": [{"atoms": "Si2–H5", "group": "H, which leaves", "length_ang": 1.522, "bond_order": 0.8, "charge": -0.27}, {"atoms": "Si2–O1", "group": "OH₂", "length_ang": 2.057, "bond_order": 0.28, "charge": -0.73, "hydrogen_bonds_accepted": 0, "angle_from_the_leaving_atom": 174}, {"atoms": "Si2–O3", "group": "OH", "length_ang": 1.683, "bond_order": 0.71, "charge": -0.92, "hydrogen_bonds_accepted": 0, "angle_from_the_leaving_atom": 96}, {"atoms": "Si2–Ge4", "group": "GeH₃", "length_ang": 2.404, "bond_order": 0.89, "charge": 0.12, "angle_from_the_leaving_atom": 98}, {"atoms": "Si2–O6", "group": "OH", "length_ang": 1.695, "bond_order": 0.68, "charge": -0.88, "hydrogen_bonds_accepted": 1, "angle_from_the_leaving_atom": 95}]}, {"point": "saddle 4", "what": "Between the two ends of its descents, Si2–H5 breaks, H15 moves from O6 to O7, H16 moves from O8 to O6, H17 moves from O7 to H5 and H19 moves from O9 to O8.", "unstable_mode_per_cm": "798i", "that_mode_mostly_changes": ["H5–H17", "O7–H17"], "free_energy_at_25_C_kJ_per_mol": {"ωB97M-V": 102.2, "PBE0-D3(BJ)": 90.9, "r²SCAN-D4": 79.5, "LC-ωPBE-D3(BJ)": 101.7, "ωB97M-V in C-PCM": 110.1}, "energy_without_thermal_terms_by_ωB97M-V_kJ_per_mol": 63.4, "centre": "Si2", "centre's_charge": 1.43, "centre's_neighbours": [{"atoms": "Si2–H5", "group": "H, which leaves", "length_ang": 1.72, "bond_order": 0.41, "charge": -0.31}, {"atoms": "Si2–O1", "group": "OH", "length_ang": 1.722, "bond_order": 0.63, "charge": -0.95, "hydrogen_bonds_accepted": 0, "angle_from_the_leaving_atom": 178}, {"atoms": "Si2–O3", "group": "OH", "length_ang": 1.685, "bond_order": 0.69, "charge": -0.92, "hydrogen_bonds_accepted": 0, "angle_from_the_leaving_atom": 85}, {"atoms": "Si2–Ge4", "group": "GeH₃", "length_ang": 2.399, "bond_order": 0.86, "charge": 0.12, "angle_from_the_leaving_atom": 85}, {"atoms": "Si2–O9", "group": "OH", "length_ang": 1.699, "bond_order": 0.66, "charge": -0.88, "hydrogen_bonds_accepted": 1, "angle_from_the_leaving_atom": 84}], "other_changing_bonds": [{"atoms": "H5–H17", "length_ang": 1.071, "bond_order": 0.32}, {"atoms": "O6–H15", "length_ang": 1.51, "bond_order": 0.2}, {"atoms": "O7–H15", "length_ang": 1.038, "bond_order": 0.63}, {"atoms": "O7–H17", "length_ang": 1.152, "bond_order": 0.49}]}, "the products' complex"], "barrier_at_25_C_kJ_per_mol": {"ωB97M-V": 102.2, "PBE0-D3(BJ)": 90.9, "r²SCAN-D4": 79.5, "LC-ωPBE-D3(BJ)": 101.7, "ωB97M-V in C-PCM": 110.1}}, "net_reaction": {"about": "That bond's reaction with the neutral reagent, between separate molecules in the continuum with no explicit water, each at 1 mol/L but for water, which is pure. Against eight measured equilibria, ωB97M-V's net reactions are 28 kJ/mol (109%) too favourable for the four in which HF replaces a borate's OH, and 6 (47%) off on average for the rest.", "smiles": "O + O[SiH](O)[GeH3] >> O[Si](O)(O)[GeH3] + [H][H]", "free_energy_at_25_C_kJ_per_mol": {"ωB97M-V": -90.4, "PBE0-D3(BJ)": -83.0, "r²SCAN-D4": -96.7, "LC-ωPBE-D3(BJ)": -85.9, "CCSD(T)": -88.9, "ωB97M-V in C-PCM": -98.1}, "energy_without_thermal_terms_by_ωB97M-V_kJ_per_mol": -77.1}, "other_saddles_or_held_points": {"about": "These are the structures' own B3LYP-D4 energies, with no thermal terms, above the reactants' complex. None is on the paths above.", "list": [{"between": ["the reactants' complex", "the products' complex"], "is_a_saddle": true, "energy_kJ_per_mol": 123.5, "changing_bonds_ang": ["Si–H 1.63", "H–H 1.21", "O–H 1.07", "O–H 1.07", "O–H 1.41"]}]}, "starts_in_the_search": 9342, "series": ["Si–H, with OH or GeH₃ on the centre, in which what changes is the number of GeH₃ groups on the centre", "Si(GeH₃)–H, with H or OH on the centre, in which what changes is the number of OH groups on the centre", "Si(GeH₃)(OH)₂–H with each etchant"], "structures_ang": {"the separate cluster": ["O -0.442 -1.701 1.087", "Si 0.398 -0.875 -0.080", "O 1.960 -0.558 0.377", "Ge -0.744 1.148 -0.652", "H -0.823 -1.207 1.831", "H 0.532 -1.844 -1.187", "H 2.138 0.203 0.952", "H -0.826 2.081 0.575", "H -0.011 1.902 -1.780", "H -2.182 0.850 -1.123"], "the reactants' complex": ["O -2.122 -0.656 -0.128", "Si -1.406 -0.407 1.336", "O 0.116 -1.063 1.403", "Ge -1.265 1.937 1.808", "H -2.230 -1.163 2.305", "O 2.061 0.569 0.540", "O 1.489 -0.435 -1.956", "O 0.744 -2.761 -0.743", "O -0.971 0.774 -2.100", "H -1.751 -0.135 -0.892", "H 0.870 -0.456 1.154", "H -0.580 2.210 3.165", "H -0.442 2.661 0.718", "H -2.663 2.590 1.847", "H 1.746 1.485 0.603", "H -0.854 1.678 -1.769", "H 1.967 0.331 -0.413", "H 2.086 -0.533 -2.713", "H 1.291 -1.352 -1.632", "H 1.464 -3.366 -0.506", "H 0.509 -2.300 0.094", "H -0.059 0.392 -2.121"], "saddle 1": ["O 0.370 -1.542 0.266", "Si 1.296 -0.107 0.403", "O 0.594 1.364 -0.090", "Ge 2.218 -0.286 -1.951", "H 2.680 -0.209 0.959", "O -1.891 0.269 2.355", "O -1.755 1.037 -1.520", "O -2.261 -0.876 0.262", "O 0.629 0.172 2.050", "H 0.531 -2.043 -0.548", "H 0.243 1.891 0.647", "H 3.298 0.813 -2.244", "H 2.997 -1.601 -2.309", "H 1.258 -0.135 -3.184", "H -0.853 0.281 2.306", "H -1.358 -1.299 0.225", "H -1.580 0.708 -2.416", "H -0.864 1.212 -1.131", "H -2.212 -0.184 -0.463", "H -2.177 -0.266 1.321", "H -2.191 1.194 2.335", "H 1.028 -0.394 2.727"], "intermediate 1": ["O 0.345 -1.523 0.256", "Si 1.303 -0.098 0.411", "O 0.613 1.377 -0.096", "Ge 2.207 -0.293 -1.962", "H 2.696 -0.243 0.936", "O -1.959 0.310 2.441", "O -1.754 0.995 -1.467", "O -2.188 -0.890 0.229", "O 0.659 0.184 2.041", "H 0.510 -2.029 -0.555", "H 0.266 1.906 0.642", "H 3.314 0.780 -2.252", "H 2.959 -1.623 -2.328", "H 1.254 -0.115 -3.197", "H -0.956 0.330 2.366", "H -1.244 -1.271 0.240", "H -1.608 0.688 -2.376", "H -0.854 1.210 -1.114", "H -2.139 -0.166 -0.499", "H -2.237 -0.378 1.136", "H -2.245 1.237 2.431", "H 1.058 -0.387 2.713"], "saddle 2": ["O 0.947 -1.266 2.257", "Si 0.010 -0.698 0.922", "O 0.994 -1.311 -0.315", "Ge -2.054 -1.830 1.394", "H -0.945 -0.074 -0.353", "O 0.487 3.081 -0.304", "O 0.236 0.924 1.339", "O 1.570 -0.191 -2.737", "O -0.462 1.326 -2.023", "H 0.835 -2.202 2.476", "H 1.738 -1.834 0.023", "H -2.035 -2.859 2.554", "H -3.154 -0.793 1.737", "H -2.558 -2.579 0.135", "H -0.106 2.112 -1.503", "H -0.131 3.778 -0.037", "H 0.722 1.034 2.172", "H 0.398 2.371 0.381", "H 1.461 -0.649 -1.866", "H 2.444 0.228 -2.700", "H -0.736 0.562 -1.122", "H 0.340 0.871 -2.427"], "the products' complex": ["O 0.028 1.830 -0.138", "Si 0.628 0.577 0.732", "O -0.466 -0.061 1.773", "Ge 2.504 1.325 1.985", "H 2.285 -3.112 0.721", "O -2.133 0.976 -1.574", "O -2.904 -0.430 0.669", "O -0.503 -0.871 -2.691", "O 1.054 -0.569 -0.406", "H -0.777 1.660 -0.691", "H -1.377 -0.261 1.420", "H 3.575 1.929 1.055", "H 2.094 2.402 3.010", "H 3.145 0.151 2.753", "H -2.767 0.045 -0.185", "H -1.637 0.331 -2.142", "H 1.568 -3.238 0.947", "H -2.688 1.504 -2.169", "H 0.127 -0.800 -1.938", "H -3.089 -1.349 0.420", "H 1.329 -1.442 -0.080", "H 0.003 -0.598 -3.471"], "saddle 3": ["O -2.287 -1.251 0.316", "Si -0.636 -1.444 0.104", "O -0.040 -1.563 -1.470", "Ge 0.827 -0.463 1.724", "H -0.538 -2.909 0.469", "O 2.156 -0.217 -2.465", "O -2.216 2.105 1.365", "O -0.921 0.645 -0.565", "O 1.287 2.087 -1.298", "H -2.723 -2.063 0.615", "H 0.113 -2.483 -1.736", "H 2.023 0.269 1.073", "H 1.420 -1.532 2.676", "H 0.104 0.574 2.616", "H 1.395 -0.732 -2.106", "H 2.941 -0.606 -2.050", "H -3.140 1.830 1.472", "H -1.781 1.820 2.185", "H -0.117 1.177 -0.801", "H -1.410 1.180 0.108", "H 1.810 2.263 -0.501", "H 1.734 1.316 -1.730"], "intermediate 2": ["O 0.315 -0.772 0.819", "Si 0.600 1.251 0.573", "O 2.003 0.890 1.430", "Ge 0.573 0.841 -1.796", "H 0.812 2.758 0.538", "O -0.895 1.321 1.368", "O -3.259 0.259 0.434", "O -1.805 -1.878 -0.404", "O 2.439 -2.212 -0.034", "H 1.108 -1.306 0.546", "H 2.531 1.680 1.617", "H 0.952 2.107 -2.607", "H 1.560 -0.271 -2.233", "H -0.819 0.396 -2.309", "H -1.140 2.233 1.585", "H -1.674 -1.790 -1.361", "H -2.441 0.656 0.822", "H -3.831 0.067 1.192", "H -2.452 -1.165 -0.169", "H -0.468 -1.185 0.354", "H 2.665 -1.798 -0.883", "H 3.227 -2.084 0.518"], "saddle 4": ["O 2.487 1.975 -0.011", "Si 1.023 1.168 0.401", "O 0.209 2.577 0.839", "Ge 2.067 -0.288 1.995", "H -0.427 0.367 0.864", "O -2.492 -1.960 -1.319", "O -1.179 -1.724 0.848", "O -1.736 0.383 -2.382", "O 0.666 0.552 -1.142", "H 2.383 2.766 -0.562", "H -0.712 2.440 1.106", "H 3.598 -0.150 2.198", "H 1.419 -0.110 3.393", "H 1.806 -1.770 1.614", "H -1.693 -1.878 -0.041", "H -2.262 -1.106 -1.783", "H -0.793 -0.639 0.838", "H -2.168 -2.668 -1.899", "H -0.872 0.508 -1.911", "H -0.386 -2.292 0.834", "H 1.361 0.734 -1.795", "H -2.298 1.115 -2.085"]}, "run_times": ["search by a learned potential (OrbMol-v2) plus a model of solvation, 3 runs (11 to 22 atoms): 26 to 1,008 s each on 16 vCPUs (AMD EPYC).", "convergence of saddles, with the descents to their ends, by B3LYP-D4 in C-PCM water, in PySCF, 5 runs (22 atoms): 436 to 542 s each on 8 vCPUs (AMD EPYC, Intel Xeon).", "relaxation of the lowest candidates by B3LYP-D4 in C-PCM water, in PySCF, 5 runs (22 atoms): 38 to 375 s each on 8 vCPUs (AMD EPYC, Intel Xeon).", "vibrations by B3LYP-D4 in C-PCM water, in PySCF, 8 runs (22 atoms): 379 to 520 s each on 16 vCPUs (AMD EPYC, Intel Xeon).", "def2-TZVPD single points in PySCF, in four functionals in SMD water, and in ωB97M-V also in C-PCM and a vacuum, 14 runs (2 to 22 atoms): 5 to 605 s each on 4 vCPUs (AMD EPYC, Intel Xeon).", "search by a learned potential (OrbMol-v2) plus a model of solvation, 3 runs (2 to 10 atoms): 10 to 215 s each on 4 vCPUs (AMD EPYC).", "relaxation of the lowest candidates by B3LYP-D4 in C-PCM water, in PySCF, 5 runs (2 to 12 atoms): 12 to 133 s each on 4 vCPUs (AMD EPYC).", "vibrations by B3LYP-D4 in C-PCM water, in PySCF, 5 runs (2 to 12 atoms): 4 to 237 s each on 4 vCPUs (AMD EPYC, Intel Xeon)."]}